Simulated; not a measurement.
{"material": "amorphous Ge₂₆Se₇₄", "nominal_atomic_percent": {"Ge": 26.0, "Se": 74.0}, "how_its_cells_were_made": "A learned potential (a NEP) cooled 6 melts of about 100 atoms (starting temperature 1200 K) at 0.7 K/ps, under 0.3 GPa, and another, PET-MAD, annealed them. VASP, in r²SCAN+rVV10 without spin, then relaxed each glass's atoms and volume at 0 K. The melts were cooled under a load, which was chosen to bring six trial glasses near their measured densities. So fast a quench leaves more disorder than a real glass has, and the composition may really crystallise or unmix.", "cell": "Number 5 of 6. One cell's values scatter about the glass's.", "atoms_in_the_cell": {"Ge": 26, "Se": 74}, "structure": {"method": "A learned potential's quench, last relaxed in r²SCAN+rVV10 by our DFT code.", "cubic_cell_side_angstrom": 14.563, "positions_angstrom": {"Ge": [[10.32, 11.18, 6.5], [8.81, 5.89, 9.11], [3.55, 10.36, 8.18], [12.34, 1.19, 11.64], [6.15, 1.6, 4.57], [7.86, 13.01, 4.04], [0.58, 9.06, 12.12], [2.87, 1.76, 13.14], [2.52, 7.77, 1.9], [7.94, 12.39, 12.71], [0.04, 6.08, 3.96], [8.4, 4.58, 3.44], [13.75, 3.29, 2.86], [10.62, 4.22, 11.64], [5.0, 13.74, 13.88], [2.88, 4.7, 12.35], [7.42, 6.66, 5.95], [11.58, 12.78, 3.45], [12.32, 9.89, 11.33], [0.65, 0.48, 10.61], [1.79, 11.95, 5.54], [6.27, 8.28, 8.91], [0.31, 14.34, 3.3], [9.55, 9.87, 13.5], [3.11, 7.62, 10.34], [11.08, 2.61, 0.29]], "Se": [[3.95, 2.8, 11.33], [9.45, 7.74, 5.46], [5.71, 1.39, 6.95], [10.24, 13.58, 6.75], [12.38, 0.8, 13.96], [5.54, 10.46, 9.45], [12.02, 10.45, 7.98], [7.95, 13.77, 6.32], [3.44, 5.68, 1.2], [7.18, 13.55, 0.07], [10.33, 2.0, 10.82], [13.9, 10.96, 12.81], [3.98, 11.24, 2.0], [7.61, 10.64, 3.92], [13.03, 7.66, 4.8], [0.25, 7.26, 13.66], [11.51, 2.53, 2.63], [10.97, 8.31, 12.49], [7.41, 10.39, 1.51], [4.23, 1.17, 0.39], [4.96, 13.69, 11.45], [5.59, 7.96, 6.65], [5.89, 14.14, 3.31], [13.16, 13.85, 10.49], [1.57, 5.85, 10.72], [12.58, 12.38, 1.33], [3.94, 11.02, 5.94], [8.39, 4.91, 11.26], [7.27, 13.78, 10.91], [14.0, 5.37, 1.77], [2.46, 8.25, 8.16], [4.43, 2.95, 3.66], [14.38, 9.09, 6.03], [8.38, 2.44, 4.5], [11.02, 5.45, 8.35], [8.24, 10.23, 6.68], [1.71, 14.31, 12.59], [7.5, 4.81, 7.48], [4.57, 9.0, 1.75], [10.29, 5.57, 4.51], [0.47, 8.64, 1.0], [8.25, 4.56, 1.03], [4.43, 4.35, 5.56], [14.18, 2.77, 10.93], [0.32, 12.5, 1.78], [9.63, 13.87, 2.69], [3.47, 11.95, 14.36], [12.97, 14.28, 4.71], [10.26, 12.16, 13.18], [1.39, 3.5, 13.78], [8.69, 2.38, 0.34], [0.76, 1.73, 2.02], [11.63, 4.64, 13.75], [2.26, 12.04, 9.2], [4.39, 6.01, 13.65], [14.35, 3.96, 5.06], [9.39, 9.13, 1.15], [13.75, 3.19, 8.6], [14.39, 1.2, 7.55], [10.96, 11.29, 9.98], [13.94, 8.69, 10.08], [2.28, 14.06, 4.57], [1.86, 0.8, 8.6], [8.56, 8.22, 9.37], [12.11, 5.61, 10.41], [3.77, 2.76, 7.11], [5.28, 6.7, 10.42], [11.3, 10.67, 4.4], [0.55, 11.94, 7.6], [7.35, 10.1, 12.55], [2.23, 6.98, 4.14], [0.35, 10.61, 4.2], [2.91, 9.42, 11.89], [6.58, 6.04, 3.82]]}}, "density": {"method": "The volume that VASP's r²SCAN+rVV10 gave after the learned potential's quench.", "known_error": "It was about 4% under the measured density in 32 chalcogenide glasses and films.", "g_per_cm3": 4.16}, "thermal_conductivity": {"method": "Calculated by the harmonic theory of Allen and Feldman, in r²SCAN+rVV10 without spin, by our plane-wave PAW DFT code. That relaxed the cell's atoms again at its volume, to 0.003 eV/Å, and found its force constants by perturbation theory, at 300 eV and Γ. They were interpolated to 4×4×4 wavevectors, with the long-ranged forces of the Born charges. A mode's diffusivity sums its couplings to the others by the heat flux, and we gave that sum's delta function a Gaussian's standard deviation of 0.4 meV, which is four spacings of the lower half of the modes. The modes have Bose–Einstein statistics, and the structure is frozen at every temperature. Anharmonicity, the long free paths of sound waves, any electrons' heat and a film's interfaces are left out.", "known_error": "It usually reads low, and it failed its check on changes. For about 35 chalcogenide glasses and films at room temperature, it gave a median of about 0.75 of the measured value, and 0.6 to 1.15 for eight in ten. Most bulk selenides read about 0.7, as did Ge₂Sb₂Te₅, the best-measured film, while one laboratory's films and two Te-rich glasses mostly read high. It followed the changes among bulk Ge–Ga–Se glasses, but among like tellurides it did worse than assuming none. Other temperatures are unchecked, and many such glasses soften or crystallise below 600 K.", "at_300_k_w_per_m_k": 0.142, "along_x_y_and_z_at_300_k_w_per_m_k": [0.133, 0.165, 0.129], "by_temperature_w_per_m_k": {"100 K": 0.124, "150 K": 0.134, "200 K": 0.139, "250 K": 0.141, "300 K": 0.142, "400 K": 0.144, "500 K": 0.145, "600 K": 0.145}}, "dielectric_response": {"method": "Perturbation theory in r²SCAN+rVV10 by our DFT code, on one shifted k-point, with the ions' part from the harmonic modes at Γ. One soft mode can dominate that part in a cell.", "known_error": "These weren't checked against measurements, and defect levels in a quenched cell's gap can inflate them. In 99 chalcogenide cells the electronic constant was a median 6% above that of a method in VASP, and the static one 9%.", "electronic_dielectric_constant": 6.34, "static_dielectric_constant": 9.39, "mean_born_charges_e": {"Ge": 2.37, "Se": -0.83}}, "run_times": ["r²SCAN+rVV10 relaxation, perturbation theory with a field and Allen–Feldman sums in our DFT code (100 atoms): 1,089 s on 16 vCPUs (AMD EPYC)."]}